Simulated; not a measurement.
{"formula": "CaSc2MgAu4", "space_group": "R-3m", "property": "orbital make-up of the electronic states", "method": {"name": "r²SCAN, with Löwdin's projections of the states", "program": "our DFT code", "known_error": "In our tests on 61 crystals, our DFT code and VASP agreed within 0.05 eV on a centre and 1 point on a share nine times in ten, but another choice of orbitals often changes a share by 10 to 60% of itself, and typically moves a centre by 0.1 eV, or by 0.3 for an early metal's d and 0.7 for a metal's p."}, "notes": ["Our DFT code projects the states on free atoms' orbitals, made orthogonal by Löwdin's method, and our own script averages over energy, so counts and shares are approximate.", "A shell's centre is the mean energy of the middle 80% of its filled states, over all its element's atoms, and its marks are the means around their 10% and 90% points. Its count includes its share of the bonds, so a formally empty shell has one too.", "Energies are from the Fermi level, and states are counted down to −12 eV, or −17 for Sc 3d. A shell may have gaps between its marks, so its centre is a mean and needn't be a level. Weight in a distant band can pull a mark far out, and the centre too.", "Densities of states are of both spins, and are converged to about 5%, except beside narrow peaks and in dips. Those at the Fermi level are averaged over about 0.1 eV, so beside a steep edge they take in its tail.", "The rest of the states lies in shells that aren't named, such as most elements' outer s, or in no orbital, as between the atoms. Most metals' empty p shells aren't projected on, so their neighbours' counts and shares take in part of that weight.", "The empty d shell of Ca is projected on for the shares, and not for the counts.", "The d shells of Ca and Sc are wide enough to take in part of the neighbours' states, so their weight in the filled states and at the Fermi level can be too high.", "These states are calculated without spin–orbit coupling, which would split Au 5d."], "values": {"filled_shells": {"Sc 3d": {"electrons_per_atom": 2.0, "centre_eV": -2.23, "lower_mark_eV": -5.7, "upper_mark_eV": -0.2}, "Au 5d": {"electrons_per_atom": 9.7, "centre_eV": -4.99, "lower_mark_eV": -5.8, "upper_mark_eV": -4.0}}, "states_at_the_fermi_level_per_eV_per_atom": 0.54, "mean_states_per_eV_per_atom_in_ranges_from_the_fermi_level": {"−1.5 to 0 eV": 0.43, "−0.3 to 0 eV": 0.62, "0 to 0.3 eV": 0.42, "0 to 1.5 eV": 0.57}, "shares_at_the_fermi_level_percent": {"Sc 3d": 45, "Ca 3d": 9, "Au 5d": 6, "the rest": 39}, "states_at_the_fermi_level_per_eV_per_atom_of_its_element": {"Ca 3d": 0.41, "Sc 3d": 0.98, "Au 5d": 0.07}}, "structure": {"cell": {"a": 4.752, "c": 24.378}, "sites": [["Ca", "3a", 0, 0, 0], ["Sc", "6c", 0, 0, 0.245], ["Mg", "3b", 0, 0, 0.5], ["Au", "6c", 0, 0, 0.1269], ["Au", "6c", 0, 0, 0.3872]], "relaxed_in": "r²SCAN", "starting_structure": "a calculated one from the Alexandria database"}, "ground_state": {"method": "r²SCAN", "program": "our DFT code", "energy_above_hull_meV_per_atom": 50, "magnetic_order": "none"}, "notes_on_the_results": {"notes": ["Within 1.5 eV of the Fermi level the density of states, per eV and atom and averaged over about 0.1 eV, is highest (0.99) at the upper end of that range. Within 1.5 eV of the Fermi level it is lowest (0.20) at the lower end of that range."]}, "run_times": {"this_property": ["Our DFT code, r²SCAN single point with density of states, 2 runs (8 atoms, 9×9×9 k-mesh, 16×16×16 k-mesh for the density of states): 24 to 28 s each on 16 vCPUs (AMD EPYC).", "Of these, the runs added for the analysis of the shells (methods run: r²SCAN) used 7.5 vCPU-minutes.", "Of these, the runs added for the analysis of the Fermi level (methods run: r²SCAN) used 6.4 vCPU-minutes.", "A calculation may also rest on runs that weren't added for it."]}}